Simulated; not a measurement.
{"formula": "Sr8GaAl2", "space_group": "C2/m", "property": "plasma frequency and Fermi velocity", "method": {"name": "r²SCAN", "program": "The DFT code and BoltzTraP2 26.3.1", "known_error": "In our tests on 28 metals, its plasma frequencies missed the measured ones by 13% in the median and were mostly too high, most of all in the magnets Fe and FeSn, at 1.7 and 2.6 times the measured."}, "notes": ["BoltzTraP2 interpolated the bands from 403 irreducible k-points. The sums over the Fermi surface are at 300 K, without spin–orbit coupling. The plasma frequency is Drude's, unscreened. All electrons are taken to have one mean free path λ, which isn't calculated. Correlations that make electrons heavier are left out.", "These are the figures of the magnetic order that is given, and can change much with that order."], "caution": "The crystal's structure or ground state is in some doubt; see the notes after the results.", "structure": {"cell": {"a": 20.214, "b": 5.733, "c": 7.932, "beta": 109.2}, "sites": [["Sr", "4i", 0.0965, 0, 0.4373], ["Sr", "4i", 0.1637, 0, 0.958], ["Sr", "4i", 0.2939, 0, 0.6937], ["Sr", "4i", 0.472, 0, 0.2064], ["Ga", "2a", 0, 0, 0], ["Al", "4i", 0.3191, 0, 0.3002]], "relaxed_in": "r²SCAN", "starting_structure": "a calculated one from the Alexandria database"}, "values": {"plasma_frequency_eV": 1.3, "rms_fermi_velocity_1e5_m_per_s": 3.0, "resistivity_times_mean_free_path_1e-16_ohm_m2": 94.5, "lowest_plasma_frequency_eV": 0.92, "highest_plasma_frequency_eV": 1.58, "resistivity_times_mean_free_path_along_best_axis_1e-16_ohm_m2": 66.3, "resistivity_times_mean_free_path_along_worst_axis_1e-16_ohm_m2": 180, "spin_polarisation_of_current_percent": 94}, "ground_state": {"method": "r²SCAN", "program": "dft", "energy_above_hull_meV_per_atom": 23, "magnetic_order": "ferromagnetic", "kind_of_order_is_decided_in_this_method": false}, "notes_on_the_results": {"notes": ["The plasma frequency is 1.58 eV at 7° from c, 1.32 along b and 0.92 at 7° from the normal to the bc plane, with a root mean square of 1.30.", "The resistivity times λ is 66.3 × 10⁻¹⁶ Ω m² at 5° from c, 90.2 along b and 180 at 5° from the normal to the bc plane, with a harmonic mean of 94.5.", "The mean plasma frequency is 1.28 eV for the majority spin and 0.22 eV for the minority spin, which add in squares. In these sums the two spins have 0.27 and 0.01 states per eV and atom, with root-mean-square velocities of 3.03 and 2.43 × 10⁵ m/s. With one relaxation time, the current's spin polarisation is 94%, in favour of the majority spin.", "The remaining notes are on the crystal's structure and ground state.", "The magnetic order is undecided, since the lowest states are too close to rank with confidence. DFT often gives a metal weak moments that the real one lacks, so this one's may not be real."]}, "run_times": {"this_property": ["r²SCAN single point with band energies, 5 runs (11 atoms, 240 k-points, spin-polarised): from 29 s (bands at 152 k-points) to 65 s (bands at 320 k-points) on 16 vCPUs (AMD EPYC), summing to 4.4 min.", "BoltzTraP2, band interpolation and Boltzmann transport, 3 runs (11 atoms): from 3 s (15 bands, 152 irreducible k-points) to 4 s (15 bands, 403 irreducible k-points) on 4 vCPUs (AMD EPYC), summing to 11 s.", "Together these used 71 vCPU-minutes."]}}